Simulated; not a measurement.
{"formula": "CoTa2O6", "space_group": "P4_2/mnm", "property": "the electronic and static permittivities, Born charges and optical vibrations at Γ", "method": {"name": "the dielectric response, starting from the crystal as relaxed in HSE06", "program": "our DFT code", "as_run": ["Our DFT code calculated the response to a field and the vibrations at Γ by perturbation theory in HSE06, for the relaxed crystal, in its magnetic order and averaged over that order's domains. The force constants come from a coarser k-mesh than usual, on which soft polar vibrations come out too soft."], "in_general": "Perturbation theory gives the electronic permittivity and, except in most magnets, the Born charges. Where it can't take the ground state's functional, another stands in. Harmonic vibrations give the ions' part. Against measurements, r²SCAN's electronic permittivity was typically 5% off (HSE06's 2%), at worst 31% high or 66% low, and the top frequency 3%. Across 120 crystals, r²SCAN's static permittivity was typically 4% off below 20, and 21% above. Our DFT code gives the electrons' response and force constants. A repeat uses VASP. Our own scripts take slopes where runs give only forces or Berry phases, impose symmetry and sum rules, find the modes, and apply Gonze and Lee's formulas."}, "caution": "Some of these results are doubtful; see the notes after them.", "structure": {"cell": {"a": 4.748, "c": 9.144}, "sites": [["Co", "2a", 0, 0, 0], ["Ta", "4e", 0, 0, 0.3309], ["O", "4f", 0.3123, 0.3123, 0], ["O", "8j", 0.2952, 0.2952, 0.3227]], "relaxed_in": "HSE06", "starting_structure": "a measured one from the Crystallography Open Database"}, "values": {"electronic_permittivity": null, "static_permittivity": null, "refractive_index": null, "birefringence": null, "lowest_optical_vibration_at_Γ_in_cm⁻¹": null, "highest_vibration_at_Γ_without_the_longitudinal_shift_in_cm⁻¹": null, "highest_vibration_at_Γ_with_the_longitudinal_shift_in_cm⁻¹": null}, "notes_on_the_results": {"notes": ["Our DFT code calculated the response to a field and the vibrations at Γ by perturbation theory in HSE06, for the relaxed crystal, in its magnetic order and averaged over that order's domains. The force constants come from a coarser k-mesh than usual, on which soft polar vibrations come out too soft.", "This tool's values are printed only as calculated, and are too unsure to count as results. The response to a field didn't converge with the k-points of our usual mesh, and a run on a finer one gave no result.", "Electronic permittivity ε∞, with the ions held: 4.62 in the plane of a and b and 5.01 along c, with a mean of 4.75. Well below the gap and above the vibrations, the mean gives a refractive index of 2.179, and the birefringence is 0.089, with the higher index for a field along c.", "Born charges in e, as means over directions: Co +2.36 (principal values +1.96, +2.29 and +2.83), Ta +7.23 (principal values +6.17, +7.76 and +7.76), O1 −2.67 (principal values −3.89, −2.89 and −1.24), O2 −2.87 (principal values −5.18, −2.12 and −1.30).", "Static permittivity, with the ions free and the cell held: 30.2 in the plane of a and b and 29.4 along c, with a mean of 29.9. Of the 25.2 that the ions add to the mean, 13.8 comes from the vibration at 218 cm⁻¹ (kinetic energy 71% O and 20% Ta) and 7.79 from that at 286 cm⁻¹ (81% O and 13% Ta). The polar vibrations' mean frequency, weighted by what each adds and taken over inverse squares, is 248 cm⁻¹.", "Optical vibrations at Γ, without the longitudinal shift, run from 35 to 901 cm⁻¹, and number 51. The lowest one's kinetic energy is 99% Ta, and the highest one's 99% O. With the field that a long polar wave brings, the polar vibrations reach 888 cm⁻¹ at most, so the highest frequency is still the 901 of one that isn't polar."], "on_the_method": {"caveats": ["This tool's values are printed only as calculated, and are too unsure to count as results."]}}, "run_times": {"this_calculation": ["Our DFT code, HSE06 DFPT Γ-point phonons with their ground state (36 atoms, 8 k-points, spin-polarised): 3.4 h on 32 vCPUs (Intel Xeon).", "Our DFT code, HSE06 single point (36 atoms, 12 k-points, spin-polarised): 91 s on 16 vCPUs (Intel Xeon).", "Our DFT code, HSE06 DFPT permittivity and Born charges with their ground state (36 atoms, 12 k-points, spin-polarised): 44 min on 32 vCPUs (Intel Xeon).", "Our DFT code, HSE06 DFPT permittivity and Born charges with their ground state, unfinished (36 atoms, 54 k-points, spin-polarised): 10 h on 32 vCPUs (Intel Xeon).", "Together these used 453 vCPU-hours."]}}